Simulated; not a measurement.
{"formula": "MgHg4S5", "space_group": "I-4m2", "property": "phonon spectrum", "method": {"name": "harmonic phonons by finite displacements in r²SCAN+rVV10", "program": "Our DFT code for the forces and phonopy 4.13 for the interpolation, with our own scripts for the force constants and sums", "known_error": "In our tests of r²SCAN, 11 of 136 crystals with a measured structure had an imaginary mode, and in 7 crystals whose lowest mode was at 20i to 73i cm⁻¹, VASP's lay within 9 cm⁻¹ of it."}, "notes": ["The LO–TO splitting is from Born charges and ε∞ found by perturbation theory in our DFT code with r²SCAN.", "The optical frequencies at Γ are without the shift of the longitudinal modes.", "The dispersion's lines are in the reciprocal axes of the conventional cell, and run from Γ up to the wave that doubles the primitive cell. A point with * is interpolated, which is least sure for the lowest branches, and can make a real mode imaginary. At ζ = 0 the longitudinal modes have their shift for that direction. On a superlattice under 10 Å across, a low mode with * can be off by half or more, as one was in our test of HfVGe. Here the interpolation may well make the lowest modes too soft.", "A negative frequency is an imaginary one.", "Wavevectors q are in the reciprocal axes of the conventional cell.", "The values leave out spin–orbit coupling."], "caution": "Some of these results are doubtful; see the notes after them.", "values": {"has_imaginary_modes": null, "highest_frequency_cm-1": 369, "optical_frequencies_at_gamma_cm-1": [14, 14, 20, 20, 24, 24, 61, 67, 67, 73, 97, 155, 182, 182, 210, 210, 215, 238, 238, 254, 254, 261, 275, 276, 348, 353, 353], "highest_longitudinal_frequency_at_gamma_cm-1": 368, "frequencies_at_zone_boundary_cm-1": {"q = (0, 0, 1)": [14, 14, 16, 16, 18, 18, 22, 22, 33, 40, 67, 67, 83, 94, 172, 180, 180, 212, 212, 237, 237, 251, 254, 254, 266, 269, 279, 353, 353, 369], "q = (1/2, 1/2, 0)": [15, 17, 19, 20, 23, 24, 29, 51, 53, 94, 96, 98, 125, 213, 213, 259, 264, 264, 264, 266, 267, 270, 272, 278, 278, 284, 285, 328, 328, 331], "q = (1/2, 0, 1/2)": [18, 18, 20, 21, 24, 26, 30, 41, 56, 77, 86, 88, 88, 162, 194, 217, 218, 220, 225, 234, 236, 252, 266, 281, 283, 290, 291, 334, 334, 351]}, "dispersion_cm-1": {"(ζ, 0, 0)": {"ζ = 0": [0, 0, 0, 14, 14, 20, 20, 24, 24, 61, 67, 72, 73, 97, 155, 182, 210, 211, 215, 226, 238, 250, 253, 254, 261, 275, 276, 348, 353, 363], "ζ = 1/2*": [18, 18, 20, 23, 24, 24, 31, 41, 56, 77, 86, 88, 89, 161, 194, 217, 218, 220, 225, 234, 235, 252, 266, 281, 283, 290, 291, 334, 334, 351], "ζ = 1": [14, 14, 16, 16, 18, 18, 22, 22, 33, 40, 67, 67, 83, 94, 172, 180, 180, 212, 212, 237, 237, 251, 254, 254, 266, 269, 279, 353, 353, 369]}, "(ζ, ζ, 0)": {"ζ = 0": [0, 0, 0, 14, 14, 20, 20, 24, 24, 61, 67, 72, 73, 97, 155, 182, 210, 211, 215, 226, 238, 250, 253, 254, 261, 275, 276, 348, 353, 363], "ζ = 1/4*": [-36, -17, 15, 33, 35, 37, 48, 49, 53, 76, 80, 88, 124, 158, 180, 226, 227, 232, 243, 246, 253, 256, 261, 264, 275, 276, 276, 314, 352, 355], "ζ = 1/2": [15, 17, 19, 20, 23, 24, 29, 51, 53, 94, 96, 98, 125, 213, 213, 259, 264, 264, 264, 266, 267, 270, 272, 278, 278, 284, 285, 328, 328, 331]}, "(0, 0, ζ)": {"ζ = 0": [0, 0, 0, 14, 14, 20, 20, 24, 24, 61, 67, 67, 73, 97, 171, 182, 182, 211, 211, 238, 238, 252, 253, 253, 261, 276, 276, 353, 353, 368], "ζ = 1/2*": [10, 10, 14, 14, 19, 20, 20, 23, 23, 52, 67, 67, 79, 96, 172, 181, 181, 211, 211, 237, 237, 252, 253, 253, 263, 272, 278, 353, 353, 369], "ζ = 1": [14, 14, 16, 16, 18, 18, 22, 22, 33, 40, 67, 67, 83, 94, 172, 180, 180, 212, 212, 237, 237, 251, 254, 254, 266, 269, 279, 353, 353, 369]}}, "density_of_states": {"bin_width_cm-1": 20, "percent_of_modes": [6, 13, 8, 3, 9, 1, 1, 1, 2, 3, 4, 9, 10, 12, 5, 1, 3, 5, 1], "percent_imaginary": 4.4}, "mean_frequency_cm-1": null, "zero_point_energy_meV_per_atom": null, "vibrational_entropy_J_per_K_mol_atoms": null, "isochoric_heat_capacity_J_per_K_mol_atoms": null}, "structure": {"cell": {"a": 4.144, "c": 29.047}, "sites": [["Mg", "2a", 0, 0, 0], ["Hg", "4e", 0, 0, 0.1988], ["Hg", "4e", 0, 0, 0.4037], ["S", "2c", 0, 0.5, 0.25], ["S", "4f", 0, 0.5, 0.0448], ["S", "4f", 0, 0.5, 0.6476]], "relaxed_in": "r²SCAN+rVV10", "starting_structure": "a calculated one, made by putting other elements into a structure from the Materials Project or the Crystallography Open Database and relaxing it with the learned potential PET-OMat"}, "ground_state": {"method": "r²SCAN+rVV10", "program": "our DFT code", "energy_above_hull_meV_per_atom": 50, "magnetic_order": "none"}, "notes_on_the_results": {"notes": ["The force constants are from frozen waves at 4 distinct wavevectors, on a superlattice that is at least 8 Å across. One 10.5 Å across wasn't run, since it might have passed our limits on one calculation's memory, time or number of runs. One further wave was calculated apart, and the interpolation doesn't use it.", "It isn't settled whether any mode is imaginary. Although no mode is imaginary at the wavevectors that were calculated, the interpolation makes 4.4% of the modes between them imaginary, down to 36i cm⁻¹. Calculated directly at q = (1/3, 1/3, 0), where it gave 34i, the lowest mode is 20 cm⁻¹. At its other dips, calculated directly, the lowest mode is 20 cm⁻¹ at q = (1/6, 1/6, 2/3).", "The zone's boundary is listed only where a wave doubles the cell. The softest mode there has 94% of its kinetic energy on Hg, and moves the atoms mostly perpendicular to c. Hg moves furthest.", "The sums over the modes don't count as values, since they need every mode to be real, which is in doubt. With every imaginary mode, which is 4.4% of all, taken as a real one of the same size, the sums over the zone give a mean frequency of 167 cm⁻¹, a zero-point energy of 31.1 meV per atom, and at 298 K an entropy of 41.4 and a heat capacity of 23.1 J/(K·mol of atoms). The lowest gap in the spectrum runs from 291 to 312 cm⁻¹.", "The remaining notes are on the crystal's structure and ground state.", "In r²SCAN+rVV10, a gap as narrow as this crystal's is often half the real one, or less."]}, "run_times": {"this_property": ["Our DFT code, r²SCAN+rVV10 single point, 2 runs (10 atoms): 21 s (200 k-points) and 36 s (240 k-points) on 4 vCPUs (AMD EPYC).", "Our DFT code, r²SCAN+rVV10 single point, 80 runs: from 14 s (10 atoms, 200 k-points) to 9.1 min (60 atoms, 40 k-points) on 16 vCPUs, summing to 94 min.", "Our DFT code, r²SCAN DFPT permittivity and Born charges with their ground state (10 atoms, 243 k-points, further k-points of its own for the field's response): 5 s on one H100 GPU.", "phonopy, phonon spectrum and thermal properties from given force constants (10 atoms): 3 s on 4 vCPUs (AMD EPYC).", "phonopy, phonon density of states from given force constants (10 atoms): 2 s on 4 vCPUs (AMD EPYC).", "phonopy, phonon dispersion from given force constants (10 atoms): 2 s on 4 vCPUs (AMD EPYC).", "Together these used 25 vCPU-hours and 5 s of an H100."]}}